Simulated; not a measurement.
{"formula": "RhSbF6", "space_group": "Fm-3m", "property": "effective masses", "method": {"name": "r²SCAN without spin–orbit coupling or phonons, as the bare bands' conductivity masses, averaged over each edge's carriers at 300 K", "program": "The DFT code and BoltzTraP2 26.3.1"}, "notes": ["The distance to the next band is the least at one k-point, among the states within 0.1 eV of the edge.", "Spin–orbit coupling on its heavy atoms can change the masses markedly.", "Spin–orbit coupling splits a degenerate valence top, and in our tests on nine cubic crystals made the holes' density-of-states mass 1.8 times lighter.", "Coordinates of k are in the reciprocal axes of the conventional cell.", "The remaining notes are on the crystal's structure and ground state.", "In our tests on compounds of Rh, Ir, Pd, Pt or Au with oxygen or a halogen, the gap in r²SCAN was typically 30 to 50% narrower than HSE06's, which may itself be too wide.", "With spin–orbit coupling a gap in r²SCAN is usually too narrow, so it needn't be nearer the real one than the gap without."], "caution": "Some of these results are doubtful; see the notes after them.", "structure": {"cell": {"a": 8.281}, "sites": [["Rh", "4a", 0, 0, 0], ["Sb", "4b", 0.5, 0.5, 0.5], ["F", "24e", 0.241, 0, 0]], "relaxed_in": "r²SCAN", "starting_structure": "a calculated one from the Alexandria database"}, "values": {"electron_mass_mₑ": 0.73, "electron_density_of_states_mass_mₑ": 7.8, "effective_density_of_conduction_states_at_300_K_per_cm3": 5.5e+20, "conduction_bottom_at": "near k = (0.5, 0.5, 0.02)", "distance_to_the_next_conduction_band_eV": 0.0, "hole_mass_mₑ": 8.0, "hole_density_of_states_mass_mₑ": 25, "effective_density_of_valence_states_at_300_K_per_cm3": 3.2e+21, "valence_top_at": "X", "distance_to_the_next_valence_band_eV": 0.0}, "ground_state": {"method": "r²SCAN", "program": "dft", "energy_above_hull_meV_per_atom": 118, "magnetic_order": "none"}, "notes_on_the_results": {"notes": ["Two bands meet at the valence top, to within 5 meV.", "HSE06 puts the conduction bottom at L, so the electrons' masses may differ from these.", "HSE06 puts the valence top at L, so the holes' masses may differ from these."], "on_the_method": {"known_error": "We have no test on bands as narrow as its holes', whose masses depend strongly on the functional, and whose real carriers often hop as small polarons."}}, "run_times": {"this_property": ["r²SCAN single point with band energies, 3 runs (8 atoms, 4×4×4 k-mesh): from 5 s (bands at 20 k-points) to 12 s (bands at 124 k-points) on 4 vCPUs (AMD EPYC), summing to 22 s.", "r²SCAN single point with band energies, 4 runs (8 atoms, 4×4×4 k-mesh): from 5 s (bands at 258 k-points) to 8 s (bands at 320 k-points) on 16 vCPUs (AMD EPYC), summing to 26 s.", "BoltzTraP2, band interpolation and Boltzmann transport (8 atoms, 6 bands, 612 irreducible k-points): 25 s on 4 vCPUs (AMD EPYC).", "Together these used 10 vCPU-minutes."]}}